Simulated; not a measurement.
{"formula": "EuS", "space_group": "Fm-3m", "property": "the elastic constants, and the bulk, shear and Young's moduli", "method": {"name": "small strains, starting from the crystal as relaxed in rev-vdW-DF2", "program": "VASP 6.6.1", "run_in": "rev-vdW-DF2", "as_run": ["VASP strained the relaxed crystal, in rev-vdW-DF2."], "in_general": "The cell is strained slightly along each independent direction, its atoms are relaxed, and the elastic constants are read from the stresses, in the ground state's own method and magnetic order. The moduli are Hill's means for a dense polycrystal at 0 K. They say how a perfect crystal gives at first, and nothing of when it yields or breaks. Our DFT code, VASP or ABINIT gives the forces and stresses, and our own scripts fit the constants to them. Outside our DFT code they also relax the atoms, and they correct VASP's stress for its cutoff.", "caveats": ["The ground state's runs didn't search the filling of the open d or f shell, so a state of lower energy, perhaps with a gap, may have been missed."]}, "notes": ["VASP strained the relaxed crystal, in rev-vdW-DF2."], "structure": {"cell": {"a": 5.794}, "sites": [["Eu", "4a", 0, 0, 0], ["S", "4b", 0.5, 0.5, 0.5]], "relaxed_in": "rev-vdW-DF2", "starting_structure": "a measured one from the Crystallography Open Database"}, "values": {"bulk_modulus_in_GPa": 58, "shear_modulus_in_GPa": 42, "Young's_modulus_in_GPa": 102}, "notes_on_the_results": {"notes": ["Elastic constants in GPa (atoms relaxed under strains of about 2%): C₁₁ = 155, C₁₂ = 9.0, C₄₄ = 28.7.", "A polycrystal, by Hill's mean: bulk modulus 57.8 GPa, shear modulus 42.2 GPa, Young's modulus 102 GPa, Poisson's ratio 0.21."]}, "run_times": {"this_calculation": ["The learned potential PET-OMat, finite-difference Hessian to precondition DFT's relaxation, 3 runs (2 atoms): 1 s each on 4 vCPUs (AMD EPYC), summing to 3 s.", "VASP, rev-vdW-DF2 relaxation in a fixed cell for the elastic constants, 3 runs (2 atoms, 20×20×20 k-mesh, spin-polarised, 1 step): 1.8 to 7.7 min each on 16 vCPUs, summing to 14 min.", "Together these used 3.9 vCPU-hours."]}}